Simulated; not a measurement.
{"property": "binding of a point defect to a dislocation", "host": "ZnS", "host_structure": "zinc-blende", "dislocation": "perfect screw dislocation", "burgers_vector": "1/2⟨110⟩, 3.81 Å long", "line": "⟨110⟩", "form": "shuffle set, in the middle of a six-membered ring (rings as seen along the line)", "defect": "Sb in place of S", "series": ["Substitutes for S, and its vacancy, at the perfect screw dislocation (shuffle set) in ZnS, by defect", "Sb in place of S at the dislocations of ZnS, by dislocation"], "definition": "The defect's energy in the perfect crystal less that at its best place found at the core, each over the same cell without it, so that a positive value means attraction. The defect is defined by the atoms added and removed, and may take any shape. The main value has the Fermi level at the middle of each method's own gap, and on each side the charge that HSE06 makes stable there, among those found. The cores' own bands keep their filling.", "cell": "A periodic cell of 576 atoms, 15.2 Å long along the line, has two straight dislocations of opposite sign. Each lies 19 Å from the nearest other, and the cell was strained to cancel its mean stress, except along the line. They were begun undissociated, and the cell is too small for widely split partials. One dislocation takes the defect.", "method": "Plane-wave PAW DFT in our DFT code, at 0 K, with no vibrations or spin–orbit coupling. Every run has a cutoff of 330 eV (the middle of its fade, and below the program's default for many elements) and Gaussian smearing of 0.01 eV. r²SCAN relaxed the structures, at its own lattice. The values in HSE06 and a dielectric-dependent r²SCAN hybrid (18.4% exact exchange, which is 1/ε∞ in r²SCAN) are single points on those. Each supercell's energy follows our DFT code's search for lower electronic states, magnetic ones included. The reference is a perfect supercell of 576 atoms with the same length along the line. Forces are under 0.02 eV/Å, at the k-point (¼, ¼, ¼). Charged cells have Kumagai and Oba's correction, with r²SCAN's static permittivity (a mean of 8.5), and the two cells are aligned by the potential at the atoms farthest from the cores. A charge counts only where our own test finds its carriers bound to the defect, and not spread through the cell or along a core. A carrier that only a hybrid's own relaxation would trap is missed.", "search": "At the core the learned potential PET-MAD made 56 relaxations, from unlike sites and from random leaps. At each charge of the main search another learned potential relaxed 36 starts. DFT relaxed 37 structures: the lowest of those and some sites picked for their strain or bonding, and at other charges its own lowest and some with a bond opened. The perfect crystal was searched likewise, with 13 in DFT.", "known_errors": "This kind of calculation missed its small check against measurements. In Si, r²SCAN binds neutral O 44% and neutral B 90% more strongly than measured, and neutral Au 53% more weakly, though measurements average over sites. A weaker check of sites, mostly against images of nitride alloys, passed with 9 of 10: in eight cases in GaN, AlN and diamond (four from one experiment) r²SCAN puts the solute on the observed side of the core, as its size alone would, and in GaN it picks the dislocation that gathers more Al, but not the one that gathers more Mg. Binding energies in other hosts, and the charge levels, are unchecked. In 15 repeats, a cell with 1.8 times the atoms changed r²SCAN's binding by 0.025 eV (3%) on average, and by up to 0.08 eV (20%) for a charged dopant in GaAs. In 5, a longer line changed it by 0.016 eV (1%) on average. In 29 random cases, two searches from different seeds, one twice as wide and neither with exchanges of atoms, gave main values within 0.05 eV in 25. For a vacancy and an interstitial in SiC they differed by 0.6 and 0.7 eV (19 and 66%). In 6 cases the energy at some charge differed by over 0.1 eV, so the other charges and the levels are less sure. On 67 bindings in 14 semiconductors, r²SCAN in VASP differed by 0.024 eV (2%) on average, and at most by 0.18 eV (43%), for Cu in InP. That leaves out five in which VASP ended in another spin state, and those in which it gave no value. In 58 tests of r²SCAN, PBEsol and RPBE on small cells, these settings gave forces within 0.5% of those at 600 eV with the default cores.", "doubts": ["Some of these results are doubtful; see the notes after them."], "charge": {"at_the_core": 1, "in_the_perfect_crystal": -1}, "binding_energy_eV": {"r²SCAN": 0.45, "HSE06": 0.64, "dielectric-dependent r²SCAN hybrid": 0.57}, "agreement": "All find attraction. They span 0.19 eV, or 34% of their mean size.", "by_charge": {"+3": {"r²SCAN at the core": "2 S + 2 Zn at 2.48–3.01 Å, 0.0 μB", "r²SCAN in the perfect crystal": "leaves holes in a band"}, "+2": {"r²SCAN at the core": "1 S + 3 Zn at 2.51–2.82 Å, 1.0 μB", "r²SCAN in the perfect crystal": "4 Zn at 2.74–2.75 Å, 3.0 μB, and metastable, as freeing carriers to a band gains 0.07 eV"}, "+1": {"r²SCAN at the core": "3 Zn + 1 S at 2.49–2.58 Å, 0.0 μB", "r²SCAN in the perfect crystal": "4 Zn at 2.57–2.72 Å, 2.0 μB", "binding_eV": {"r²SCAN": 1.67, "HSE06": 1.73}}, "0": {"r²SCAN at the core": "4 Zn at 2.56–2.63 Å, 1.0 μB", "r²SCAN in the perfect crystal": "4 Zn at 2.51–2.64 Å, 1.0 μB", "binding_eV": {"r²SCAN": 0.75, "HSE06": 0.82}}, "−1": {"r²SCAN at the core": "4 Zn at 2.47–2.59 Å, 0.0 μB", "r²SCAN in the perfect crystal": "4 Zn at 2.48 Å, 0.0 μB", "binding_eV": {"r²SCAN": 0.44, "HSE06": 0.47}}}, "charge_levels": {"about": "Transitions between the charges that count, in eV above the perfect crystal's valence edge, so with no shallow, hydrogen-like ones. HSE06 has only the charges that r²SCAN makes stable, or nearly so, in or near its gap, at the core or in the crystal. The core's are given only within the window in which the clean core stays neutral, as judged by the clean array's bands and by opening a bond to trap two carriers. Here it's narrowed by a deeper trap, which separate runs found by relaxing a guest's charged form without the guest.", "r²SCAN": {"crystal's_gap": 2.71, "in_the_perfect_crystal": {"+1/0": 0.45, "0/−1": 1.04}, "window": [0.12, 2.52], "at_the_core": {"+3/+1": 0.25, "+1/0": 1.36, "0/−1": 1.36}, "binding_eV_with_the_Fermi_level_at_the_window's_ends": [1.93, 0.44]}, "HSE06": {"crystal's_gap": 3.38, "in_the_perfect_crystal": {"+2/+1": 0.25, "+1/0": 0.83, "0/−1": 1.46}, "window": [0.43, 3.19], "at_the_core": {"+3/+1": 0.76, "+1/0": 1.74, "0/−1": 1.81}, "binding_eV_with_the_Fermi_level_at_the_window's_ends": [2.39, 0.47]}}, "by_place": {"about": "r²SCAN's binding at each unlike place that it relaxed, with the charge −1 there and in the perfect crystal.", "columns": ["x from the core's middle (Å)", "y", "the clean site's volume (% over the crystal's)", "nearest atoms", "binding (eV)"], "rows": [[1.2, 1.3, 0.3, "4 Zn at 2.47–2.59 Å", 0.44], [-0.7, -1.6, 0.5, "4 Zn at 2.47–2.59 Å", 0.44], [-2.1, 1.4, 1.0, "4 Zn at 2.52–2.55 Å", 0.3], [2.5, -1.6, -2.6, "4 Zn at 2.50–2.51 Å", 0.26], [-10.9, 7.6, 0.0, "4 Zn at 2.47–2.48 Å", 0.01, "between the dislocations"]]}, "structures_in_r²SCAN": {"about": "Of the main states. Atoms are given in Å from the guest, with z along the line, and at the core y normal to {111}. The crystal's nearest neighbours are 2.33 Å apart. A Löwdin charge depends on its basis, and suits only a comparison of the two places.", "clean_core": {"period_ang": 3.81, "in_7.62_ang_of_line": {"rings_of_3_4_5_or_7_atoms": {}, "atoms_without_their_four_usual_neighbours": {}}, "shortest_and_longest_bonds_ang": {"Zn–S": [2.28, 2.53]}, "least_and_greatest_bond_angle_deg": [91, 132]}, "at_the_core": {"ang_from_the_core's_middle": 2.0, "clean_site's_Voronoi_volume_percent_over_the_crystal's": 0.3, "clean_site's_neighbours": {"Zn": 4}, "electron's_potential_energy_at_the_clean_site_over_the_far_atoms'_eV": 0.1, "nearest_atoms": "3 Zn + 1 S at 2.49–2.58 Å", "ang_off_its_site": 1.6, "host_atoms_that_moved_over_0.3_bonds": 5, "Lowdin_charge_e": -0.67, "moment_added_to_the_cell_muB": 0.0, "charge_correction_eV": 0.08, "atoms": ["Sb 0.00 0.00 0.00", "Zn -2.01 1.40 0.43", "Zn -0.14 -2.52 0.17", "S 0.08 -0.02 -2.57", "Zn 2.19 1.00 0.92", "S 3.35 0.11 -0.99", "Zn 2.21 0.98 -2.79", "S 1.08 -3.14 -1.69", "S 0.00 0.12 3.74", "Zn -1.69 1.24 -3.14", "S -2.40 -2.97 -0.37", "S 1.01 -3.06 2.14", "S -1.57 3.60 0.23", "S -3.84 0.24 0.99", "S 1.89 3.28 1.59", "Zn 3.23 -2.21 -1.34", "Zn 0.76 4.08 -0.23"]}, "in_the_perfect_crystal": {"nearest_atoms": "4 Zn at 2.48 Å", "ang_off_its_site": 0.01, "host_atoms_that_moved_over_0.3_bonds": 0, "Lowdin_charge_e": -1.43, "moment_added_to_the_cell_muB": 0.0, "charge_correction_eV": 0.09, "atoms": ["Sb 0.00 0.00 0.00", "Zn -1.17 0.83 2.02", "Zn -1.18 0.83 -2.02", "Zn 0.00 -2.48 0.00", "Zn 2.34 0.83 0.00", "S -0.01 0.00 -3.89", "S -0.01 0.00 3.89", "S 3.39 0.00 -1.94", "S 1.12 -3.19 -1.94", "S -2.25 -3.19 0.00", "S 2.26 3.19 0.00", "S 3.39 0.01 1.95", "S 1.12 -3.19 1.95", "S -3.39 0.01 -1.95", "S -1.14 3.19 -1.95", "S -3.39 0.01 1.96", "S -1.14 3.19 1.96"]}}, "notes_on_the_results": {"doubts": ["Atoms over two bonds from the defect moved by up to 0.9 Å, so the core has shifted or been rebuilt, and the value holds for one defect in each 15 Å of line."]}, "run_times": ["r²SCAN relaxation of the host alone in the dipole's cell, with a search for lower electronic states, in our DFT code (576 atoms): 40 s on one H100.", "a search of a defect's sites and shapes, with the learned potential PET-MAD, 2 runs (576 atoms): 258 to 345 s each on 16 vCPUs (AMD EPYC 9755).", "r²SCAN relaxation of the defect in the dipole's cell, with a search for lower electronic states, in our DFT code, 37 runs (576 atoms): 41 to 206 s each on one H100.", "relaxations with a learned potential, and not DFT, 10 runs (576 atoms): 3 to 17 s each on one shared H100.", "r²SCAN relaxation of the host after the guest has left, in the dipole's cell, with a search for lower electronic states, in our DFT code, 6 runs (576 atoms): 49 to 61 s each on one H100.", "HSE06 single point of the defect in the dipole's cell, with a search for lower electronic states, in our DFT code, 4 runs (576 atoms): 87 to 98 s each on one H100.", "HSE06 single point of the host alone in the dipole's cell, with a search for lower electronic states, in our DFT code (576 atoms): 89 s on one H100.", "r²SCAN relaxation of carriers that the clean core traps, in the dipole's cell, with a search for lower electronic states, in our DFT code, 2 runs (576 atoms): 45 to 57 s each on one H100.", "dielectric-dependent r²SCAN hybrid single point of the defect in the dipole's cell, with a search for lower electronic states, in our DFT code (576 atoms): 128 s on one H100.", "dielectric-dependent r²SCAN hybrid single point of the host alone in the dipole's cell, with a search for lower electronic states, in our DFT code (576 atoms): 123 s on one H100.", "r²SCAN relaxation of the host alone in the perfect supercell, with a search for lower electronic states, in our DFT code (576 atoms): 36 s on one H100.", "r²SCAN relaxation of the defect in the perfect supercell, with a search for lower electronic states, in our DFT code, 13 runs (576 atoms): 39 to 596 s each on one H100.", "HSE06 single point of the defect in the perfect supercell, with a search for lower electronic states, in our DFT code, 4 runs (576 atoms): 90 to 119 s each on one H100.", "HSE06 single point of the host alone in the perfect supercell, with a search for lower electronic states, in our DFT code (576 atoms): 92 s on one H100.", "dielectric-dependent r²SCAN hybrid single point of the defect in the perfect supercell, with a search for lower electronic states, in our DFT code (576 atoms): 128 s on one H100.", "dielectric-dependent r²SCAN hybrid single point of the host alone in the perfect supercell, with a search for lower electronic states, in our DFT code (576 atoms): 130 s on one H100."]}